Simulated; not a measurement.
{"material": "amorphous SiO₂/largely crystalline HfO₂ with an oxide layer of Li, at 10.9×10¹⁴ cations/cm²", "family": "thinner and thicker dipole layers between amorphous silica and largely crystalline hafnia", "design": {"dopant": "Li", "codopant": null, "share": 50, "cations": 12}, "added_cations_1e14_per_cm2": {"Li": 10.88}, "method": "Learned potentials made this structure. NEP89 quenched the two films, and PET-MAD relaxed them, and then, with every mass set to 25 u, melted the middle of the stack at 5000 K, held it at 3200 K for 4.5 ps, cooled it to 1400 K in 9 ps and then to 100 K, and relaxed it. r²SCAN at 500 eV (PAW, Γ point, dipole correction) then relaxed it for up to 12 steps, towards 0.12 eV/Å. Atoms tagged 0 stayed where the potentials put them, and those tagged 2 moved as one body. The undoped stacks' and crystalline oxides' values were calculated beforehand in the DFT code, with the same PAW files. A threshold shift is the vacuum step of a blank, which is the same stack with a layer of HfO₂, less this stack's. The blank's layer has as many cations as this one. What HSE06 adds to the blank is taken from a blank with eight. No cell was tested for whether bonds still join the silica to the hafnia.", "check_against_measurements": "At this dose the method failed its check. With La, Al and Y, mean shifts from the blank were 0.37 V off, where predicting no shift gives 0.29, though the three came out in the measured order. From the stack with no layer, which wasn't the check's zero, they were 0.20 V off. The measured values were interpolated or scaled from other doses, and the other elements and quantities are unchecked at this one. No measured shift was compared for Li.", "limits": "There is no silicon channel, gate metal or fixed charge, and the layer was put at the interface by hand. The potentials have no explicit long-range electrostatics. PET-MAD's energies favour large dipoles more than r²SCAN's do, so it probably exaggerates differences between layers. The slab's free faces can set its gap. The melt's height is fixed by an assumed volume for each oxide, which the added thickness mostly repeats.", "note": "This is one small glass. Its step scatters from glass to glass by 0.6 to 1.2 V, depending on the layer, so only the mean of many is a prediction. A state's shares are as the DFT code divides it among the atoms, and another division would give other shares.", "zero_of_the_shifts": "The blank only adds HfO₂ to HfO₂, which should shift nothing, yet its vacuum step lies 0.41 ± 0.05 V from that of the stack with no layer, for an unknown cause. So the zero of these shifts is unsure by about that much, and those from the blank were mostly more negative than the measured ones.", "threshold_shift_of_all_cells_V": {"mean": -1.073, "standard_error": 0.085, "cells": 125, "mean_from_the_stack_with_no_layer": -0.671}, "r2SCAN": {"vacuum_step_hafnia_less_silica_eV": -0.815, "slab_gap_eV": 4.372, "highest_filled_state_shares": {"O": 0.95, "Si": 0.0, "Hf": 0.05, "Li": 0.0}, "lowest_empty_state_shares": {"O": 0.39, "Si": 0.0, "Hf": 0.6, "Li": 0.01}, "threshold_shift_V": -1.031, "largest_force_left_eV_per_angstrom": 0.084, "dopants": {"Li": {"effective_coordination_number": 3.16, "oxygen_bond_angstrom": 1.996, "share_of_its_oxygens_on_Si": 0.59, "share_of_its_oxygens_on_Hf": 0.53}}, "Si_O_Si_bridges": 42, "oxygens_on_one_Si": 14, "O_O_bonds": 0}, "structure_from_the_learned_potentials": {"cell_angstrom": [10.5, 10.5, 28.0], "elements": "O O Si O O O O Si Si O O Si O O O Si O O Si Si Si O O Si O O O Si O O Si Si O O O O O Si Si O O O Si Si O O Si O O Si O O O O O O O O O Si O Si Si O O O O Si Si O O Si O Hf O Hf O Hf Hf O O Hf Hf O O O O Hf O O O O O O O Hf O Hf O Hf O Hf O O Hf O O Hf O O O Hf O Hf O O O O O Hf O O O Hf O O O O Hf Hf O Hf Hf Hf O O O Hf O O O O O Hf O O O Li O Li O Li Li Li Li Li Li Li O Li Li Li", "tags": "011101000101001110010010000011001100010010101110111010100001101011110111112211121121222211222112111112122111222222221111121112121221121222211222111111111111111111", "positions_angstrom": [[2.293, 9.936, 7.315], [7.77, 0.032, 10.316], [6.612, 7.783, 12.126], [2.258, 5.263, 11.228], [10.026, 10.475, 7.52], [9.443, 5.78, 14.753], [7.614, 9.796, 6.211], [3.198, 8.731, 6.721], [0.568, 2.601, 8.788], [4.436, 0.458, 13.282], [9.346, 1.275, 5.423], [4.278, 10.032, 11.97], [1.461, 1.271, 8.796], [9.196, 4.045, 5.555], [6.427, 1.937, 11.192], [5.943, 5.832, 9.901], [10.354, 3.45, 13.793], [6.15, 9.936, 8.367], [1.002, 10.329, 8.214], [9.81, 3.537, 17.84], [3.392, 6.002, 7.597], [3.493, 7.612, 7.873], [5.521, 3.882, 12.795], [0.441, 7.893, 5.92], [5.853, 1.203, 6.405], [0.282, 7.858, 7.562], [1.754, 5.787, 7.663], [6.083, 5.442, 6.862], [6.568, 4.347, 10.29], [4.859, 0.086, 10.53], [0.398, 6.431, 8.372], [9.341, 2.633, 6.344], [4.47, 5.744, 10.594], [4.066, 3.193, 10.676], [2.081, 8.043, 5.648], [0.166, 2.857, 7.246], [4.703, 9.292, 6.239], [3.173, 4.458, 10.051], [6.062, 10.117, 6.75], [10.09, 9.16, 5.339], [1.575, 5.414, 14.48], [6.029, 2.026, 8.866], [2.814, 6.229, 15.182], [9.2, 10.286, 6.115], [1.103, 9.366, 9.538], [1.833, 3.545, 9.429], [1.202, 9.294, 11.146], [9.614, 5.577, 7.777], [10.262, 9.947, 11.612], [5.634, 3.349, 11.299], [9.88, 2.692, 9.857], [6.267, 6.156, 8.305], [6.748, 6.819, 13.428], [4.55, 5.86, 6.396], [2.628, 9.942, 11.673], [10.116, 6.56, 5.408], [7.469, 5.895, 6.089], [5.995, 3.833, 6.866], [8.076, 2.392, 7.324], [6.27, 0.558, 9.75], [5.172, 8.644, 12.297], [9.087, 5.544, 6.2], [8.603, 10.116, 11.679], [3.85, 4.76, 8.566], [1.338, 7.794, 11.79], [4.118, 6.124, 14.274], [6.685, 7.024, 10.71], [1.002, 6.269, 11.358], [6.465, 2.39, 7.348], [8.338, 0.596, 12.926], [0.269, 6.447, 9.933], [0.094, 5.026, 13.917], [6.132, 4.609, 18.797], [8.091, 0.848, 18.651], [4.585, 0.507, 20.651], [8.077, 1.769, 22.23], [6.68, 8.723, 15.328], [1.309, 5.681, 18.548], [4.602, 1.279, 15.188], [6.323, 2.92, 22.659], [4.777, 2.98, 16.341], [6.345, 8.637, 17.364], [9.823, 4.355, 21.128], [2.985, 1.909, 18.302], [4.584, 5.757, 20.646], [9.83, 0.479, 22.604], [1.074, 0.513, 20.647], [4.579, 7.017, 22.228], [2.397, 7.776, 15.464], [9.694, 2.101, 18.524], [9.832, 8.17, 22.657], [8.08, 8.485, 20.844], [4.582, 8.484, 20.839], [6.28, 9.845, 18.997], [8.47, 3.915, 17.02], [4.578, 1.769, 22.23], [6.589, 1.361, 14.894], [4.534, 6.076, 18.519], [8.357, 7.517, 17.285], [8.198, 0.118, 14.958], [8.006, 10.15, 17.044], [1.074, 1.77, 22.229], [3.053, 9.822, 18.948], [1.074, 3.237, 20.838], [1.076, 7.02, 22.224], [9.423, 8.792, 15.164], [9.528, 1.351, 15.48], [2.87, 3.258, 16.894], [6.334, 0.479, 22.602], [4.577, 3.231, 20.836], [2.826, 5.728, 22.59], [9.83, 9.607, 21.131], [8.073, 5.763, 20.647], [2.825, 4.35, 21.125], [8.074, 3.236, 20.84], [1.068, 5.76, 20.644], [0.793, 3.91, 17.235], [2.959, 4.52, 18.962], [6.838, 5.872, 16.236], [7.983, 7.102, 15.107], [1.149, 9.79, 16.809], [2.827, 8.167, 22.656], [2.595, 2.017, 15.372], [4.611, 0.8, 18.583], [9.781, 4.831, 18.939], [6.328, 5.728, 22.603], [0.66, 7.364, 17.668], [6.327, 8.169, 22.661], [2.578, 8.502, 17.481], [6.333, 9.603, 21.133], [8.085, 0.512, 20.649], [9.89, 8.953, 17.254], [7.706, 5.693, 18.135], [6.326, 4.354, 21.13], [6.383, 1.836, 18.469], [9.825, 2.921, 22.657], [2.827, 0.478, 22.598], [8.079, 7.017, 22.232], [2.826, 2.919, 22.655], [4.708, 10.452, 16.703], [9.648, 9.821, 19.018], [1.079, 8.487, 20.834], [9.824, 5.729, 22.6], [2.83, 9.603, 21.13], [7.956, 8.695, 12.162], [6.321, 7.095, 18.748], [2.793, 7.062, 18.948], [8.933, 3.116, 15.149], [4.513, 7.755, 17.188], [5.712, 5.056, 14.289], [10.46, 5.582, 12.36], [0.97, 8.911, 14.944], [8.017, 2.949, 9.797], [1.42, 0.721, 18.749], [0.69, 2.013, 14.815], [5.115, 7.774, 14.402], [4.071, 5.418, 12.507], [6.356, 3.285, 17.317], [3.028, 5.457, 16.673], [6.702, 1.64, 13.0], [10.233, 3.221, 11.74], [3.197, 1.726, 9.719]]}, "structure_after_r2SCAN": {"cell_angstrom": [10.5, 10.5, 28.0], "elements": "O O Si O O O O Si Si O O Si O O O Si O O Si Si Si O O Si O O O Si O O Si Si O O O O O Si Si O O O Si Si O O Si O O Si O O O O O O O O O Si O Si Si O O O O Si Si O O Si O Hf O Hf O Hf Hf O O Hf Hf O O O O Hf O O O O O O O Hf O Hf O Hf O Hf O O Hf O O Hf O O O Hf O Hf O O O O O Hf O O O Hf O O O O Hf Hf O Hf Hf Hf O O O Hf O O O O O Hf O O O Li O Li O Li Li Li Li Li Li Li O Li Li Li", "tags": "011101000101001110010010000011001100010010101110111010100001101011110111112211121121222211222112111112122111222222221111121112121221121222211222111111111111111111", "positions_angstrom": [[2.293, 9.936, 7.315], [7.738, 0.048, 10.262], [6.53, 7.827, 12.035], [2.235, 5.291, 11.202], [10.026, 10.475, 7.52], [9.346, 5.867, 14.626], [7.614, 9.796, 6.211], [3.198, 8.731, 6.721], [0.568, 2.601, 8.788], [4.355, 0.521, 13.132], [9.346, 1.275, 5.423], [4.197, 10.056, 11.864], [1.461, 1.271, 8.796], [9.196, 4.045, 5.555], [6.363, 1.919, 11.157], [5.934, 5.835, 9.892], [10.154, 3.456, 13.733], [6.15, 9.936, 8.367], [1.002, 10.329, 8.214], [9.602, 3.601, 17.598], [3.392, 6.002, 7.597], [3.493, 7.612, 7.873], [5.482, 3.848, 12.786], [0.441, 7.893, 5.92], [5.853, 1.203, 6.405], [0.282, 7.858, 7.562], [1.754, 5.787, 7.663], [6.083, 5.442, 6.862], [6.546, 4.348, 10.295], [4.765, 0.118, 10.428], [0.398, 6.431, 8.372], [9.341, 2.633, 6.344], [4.458, 5.752, 10.581], [4.029, 3.202, 10.665], [2.081, 8.043, 5.648], [0.166, 2.857, 7.246], [4.703, 9.292, 6.239], [3.145, 4.467, 10.038], [6.062, 10.117, 6.75], [10.09, 9.16, 5.339], [1.461, 5.39, 14.292], [6.029, 2.026, 8.866], [2.65, 6.281, 14.986], [9.2, 10.286, 6.115], [1.065, 9.345, 9.519], [1.812, 3.565, 9.412], [1.132, 9.274, 11.125], [9.614, 5.577, 7.777], [10.198, 9.938, 11.577], [5.594, 3.344, 11.278], [9.869, 2.672, 9.847], [6.267, 6.156, 8.305], [6.612, 6.812, 13.29], [4.55, 5.86, 6.396], [2.555, 9.932, 11.618], [10.116, 6.56, 5.408], [7.469, 5.895, 6.089], [5.995, 3.833, 6.866], [8.076, 2.392, 7.324], [6.229, 0.566, 9.728], [5.092, 8.679, 12.183], [9.087, 5.544, 6.2], [8.548, 10.145, 11.631], [3.85, 4.76, 8.566], [1.248, 7.789, 11.812], [3.988, 6.166, 14.134], [6.665, 7.079, 10.625], [0.954, 6.262, 11.345], [6.465, 2.39, 7.348], [8.285, 0.689, 12.819], [0.254, 6.484, 9.919], [-0.054, 5.025, 13.817], [5.92, 4.67, 18.564], [7.89, 0.928, 18.415], [4.364, 0.57, 20.404], [7.856, 1.831, 21.983], [6.516, 8.768, 15.12], [1.099, 5.746, 18.31], [4.452, 1.388, 14.995], [6.102, 2.982, 22.412], [4.585, 3.119, 16.106], [6.142, 8.692, 17.152], [9.602, 4.417, 20.88], [2.788, 1.978, 18.067], [4.363, 5.819, 20.398], [9.609, 0.541, 22.357], [0.852, 0.575, 20.399], [4.358, 7.079, 21.98], [2.186, 7.815, 15.226], [9.485, 2.19, 18.335], [9.611, 8.232, 22.41], [7.859, 8.547, 20.596], [4.361, 8.546, 20.591], [6.053, 9.907, 18.768], [8.251, 3.955, 16.791], [4.357, 1.832, 21.983], [6.46, 1.446, 14.775], [4.325, 6.137, 18.281], [8.176, 7.552, 17.096], [8.026, 0.155, 14.813], [7.785, 10.17, 16.859], [0.853, 1.832, 21.981], [2.848, 9.88, 18.702], [0.853, 3.299, 20.59], [0.855, 7.082, 21.976], [9.249, 8.844, 14.98], [9.337, 1.369, 15.431], [2.674, 3.329, 16.666], [6.112, 0.541, 22.354], [4.356, 3.293, 20.588], [2.605, 5.79, 22.342], [9.609, 9.669, 20.883], [7.852, 5.825, 20.399], [2.604, 4.412, 20.877], [7.853, 3.298, 20.592], [0.847, 5.822, 20.396], [0.58, 3.969, 16.983], [2.734, 4.576, 18.723], [6.652, 5.913, 16.015], [7.838, 7.148, 14.939], [0.953, 9.852, 16.578], [2.606, 8.229, 22.408], [2.43, 2.063, 15.164], [4.404, 0.866, 18.352], [9.564, 4.898, 18.689], [6.106, 5.79, 22.356], [0.462, 7.434, 17.445], [6.106, 8.231, 22.413], [2.38, 8.558, 17.249], [6.112, 9.665, 20.885], [7.864, 0.574, 20.401], [9.701, 9.008, 17.051], [7.509, 5.745, 17.938], [6.104, 4.416, 20.882], [6.178, 1.9, 18.226], [9.604, 2.983, 22.41], [2.606, 0.54, 22.35], [7.858, 7.079, 21.984], [2.605, 2.981, 22.408], [4.518, 10.535, 16.468], [9.456, 9.908, 18.789], [0.858, 8.549, 20.586], [9.602, 5.791, 22.352], [2.609, 9.665, 20.883], [7.861, 8.755, 12.154], [6.111, 7.154, 18.514], [2.587, 7.122, 18.716], [8.685, 3.098, 14.99], [4.307, 7.82, 16.941], [5.602, 5.086, 14.316], [10.352, 5.514, 12.234], [0.75, 8.939, 14.736], [7.993, 2.873, 9.793], [1.206, 0.762, 18.481], [0.496, 1.999, 14.73], [4.97, 7.808, 14.254], [4.05, 5.385, 12.455], [6.175, 3.356, 17.076], [2.833, 5.538, 16.485], [6.661, 1.741, 12.944], [10.143, 3.255, 11.706], [3.197, 1.715, 9.728]]}, "run_times": ["melt and quench of 2 cells with the learned potential PET-MAD, 64 runs (162 atoms): 2,382 to 5,534 s each on 4 vCPUs (AMD EPYC, Intel Xeon).", "r²SCAN relaxation, 125 runs (162 atoms): 84 to 815 s each on 16 vCPUs (AMD EPYC, Intel Xeon).", "HSE06 single point, 4 runs (162 atoms): 413 to 590 s each on 16 vCPUs (AMD EPYC)."]}